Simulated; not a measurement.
{"formula": "Cu2MgSiSeS3", "space_group": "Cm", "property": "point defect", "of": {"defect": "interstitial H"}, "method": {"name": "r²SCAN supercell at one k-point, searched from several starting structures in PBEsol, corrected for its size, and set against HSE06's band edges", "program": "VASP 6.6.1, with our DFT code for the band edges and the permittivity, and pydefect 0.10.1 for the correction", "known_error": "Hydrogen's levels were 0.07 eV from measured ones on average in eight semiconductors; formation energies were 0.5 eV off for Schottky and Frenkel pairs, nearly all in halides, and a like calculation of neutral oxygen vacancies was 0.8 eV off."}, "notes": ["Charges from +1 to −1 were calculated, in a supercell of 48 atoms whose images lie 10.1 Å apart. There, at one mean-value k-point, away from Γ, VASP relaxed 14 defect structures with PBEsol, and then, with r²SCAN, the best at each charge that the defect held. A relaxation stops, often at its first step in the second functional, once it is predicted to gain under 4 meV more in the first or 8 meV in the second, and that gain is counted. One that runs out of steps may have up to 50 meV left. The size correction (after Kumagai and Oba) uses a static permittivity of 8.4 to 8.6 by axis.", "H₂ is taken as no richer than at 1000 K and 1 bar, and all else is at 0 K. Steam and hydrogen's other gaseous compounds are counted only as solids at 0 K, so in a crystal that hydrogen reduces easily the true formation energy is higher.", "Only its likeliest places were calculated, so a lower one may have been missed. Only the nearest neighbours are listed, so longer bonds may be left out. HSE06 often makes so wide a gap too narrow, by a few tenths of an eV or, in the widest, by over 2 eV, so levels may lie further from one edge or both than is given, and one just inside the true gap may be missed. The edges' error also passes into the formation energies of charged states, and of those with a shallow or localised carrier.", "The remaining notes are on the crystal's structure and ground state.", "r²SCAN puts Cu's and Ag's filled d levels too high, so such a compound's gap is typically 0.6 to 1.1 eV too narrow, and can close."], "caution": "Some of these results are doubtful; see the notes after them.", "structure": {"cell": {"a": 7.73, "b": 7.718, "c": 6.441, "beta": 126.28}, "sites": [["Cu", "4b", 0, 0.236, 0], ["Mg", "2a", 0.4921, 0, 0.4727], ["Si", "2a", 0.9837, 0, 0.4826], ["Se", "2a", 0.3494, 0, 0.746], ["S", "2a", 0.8867, 0, 0.7336], ["S", "4b", 0.3639, 0.2769, 0.234]], "relaxed_in": "r²SCAN", "starting_structure": "a calculated one from the Open Quantum Materials Database"}, "values": {"host_band_gap_eV": 2.69, "stable_charges": [1, 0, -1], "transition_levels": [{"charges": "+1/0", "above_valence_band_eV": 1.01, "below_conduction_band_eV": 1.68}, {"charges": "0/-1", "above_valence_band_eV": 1.37, "below_conduction_band_eV": 1.31}], "formation_energy_with_fermi_level_at_valence_band_top_eV": {"+1": 0.89, "0": 1.9, "-1": 3.27}, "formation_energy_with_fermi_level_in_mid_gap_eV": 1.9, "growth_for_these_energies": {"favours_the_defect": "most", "chemical_potentials_from_elements_at_0_K_eV": {"H": -0.71}, "in_equilibrium_with": ["H₂ gas at 1000 K and 1 bar"]}, "unpaired_electrons": {"+1": 0, "0": 1, "-1": 0}}, "ground_state": {"method": "r²SCAN", "program": "our DFT code", "energy_above_hull_meV_per_atom": 15, "magnetic_order": "none"}, "notes_on_the_results": {"notes": ["Aligned by the mean electrostatic potential, HSE06's valence-band top lies 0.72 eV below r²SCAN's, and its conduction-band bottom 0.07 eV above r²SCAN's, whose gap is 1.89 eV with the supercell's settings. Unless it is said below, a deep level stays put while those edges move, so its depth changes by that edge's shift.", "At a charge of +1, it has 1 S at 1.40 Å. At a charge of 0, with one unpaired electron and 55% of the atoms' spin on two Cu, it has 2 Cu at 1.67 Å and 1 Mg at 2.11 Å. At a charge of −1, it has 1 Si at 1.52 Å and 1 Mg at 2.07 Å.", "At a charge of −1 the defect can capture a hole from the valence-band top, which frees 1.37 eV. Its luminescence isn't settled, since with the atoms held the charge of 0 didn't stay on the defect, so these numbers are only for information. The atoms then rearrange, by 8.7 amu^½ Å in mass-weighted distance, and give 0.60 eV to phonons, so the emission peaks at 0.78 eV. Of that relaxation, 0.05 eV is the correction for the cell's size, mostly for the ions' polarisation beyond it. The motion and its forces are only those within the cell. An atom moves by 1.5 Å or more, so that distance is too long if a like site lies nearer. By the forces that set off that motion, the phonons' mean energy is 23 meV, and so the Huang–Rhys factor is 26. That makes the band 0.28 eV wide at half its height in the cold, and 0.43 eV at 300 K. The two states' parabolas cross 0.25 eV up, which is the classical barrier to capture without light. Any error in HSE06's gap passes into these energies."]}, "run_times": {"this_property": ["Our DFT code, r²SCAN single point (8 atoms, 60 k-points): 10 s on 4 vCPUs (AMD EPYC).", "Our DFT code, HSE06 single point with band energies (8 atoms, 60 k-points, bands at 3 k-points): 53 s on 16 vCPUs (AMD EPYC).", "Our DFT code, r²SCAN single point with band energies (8 atoms, 128 k-points, bands at 4 k-points): 16 s on 4 vCPUs (AMD EPYC).", "Our DFT code, r²SCAN DFPT Γ-point phonons, permittivity and Born charges with their ground state (8 atoms, 100 k-points, further k-points of its own for the field's response): 38 s on 16 vCPUs (AMD EPYC).", "pydefect, finite-size charge corrections, 19 runs: 2 to 3 s each on 4 vCPUs (AMD EPYC), summing to 41 s.", "Its runs, timed or not, include those on the perfect crystal, and any on an element, but not those behind its hull of competing phases."]}}